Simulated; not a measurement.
{"series": "A free film of a compound in the phase monoclinic (P2₁/c) with (001) faces, 6 layers of cations thick, in a 2×1 cell, at its crystal's own lattice, bare, doped with 1 × (2 Sm for the host's cation and 1 O vacancy) in the cell", "what_changes": "the compound", "about": "These values are gathered from the members' own records, and the series may have further members that aren't given here. A pair of members is compared in the methods that have both. The methods disagree on it if two put it in opposite orders, each by more than any stated margin, and it's otherwise too close to tell if one is within that margin. Signs are counted likewise. A percentage is null where the mean size is within the margin. Agreement between methods doesn't show that they're right.", "quantities": [{"quantity": "the segregation energy from the second to the top layer, in eV for each atom of the first-named dopant", "methods_and_checks": ["Single points, in VASP unless another code is named, on r²SCAN+rVV10 structures that the learned potential PET-MAD searched, at 0 K with static nuclei. One-shot HSE06 is HSE06's energy and levels on r²SCAN+rVV10's orbitals, without self-consistency. Each member is in the lowest form that was found to keep its phase and its dopants' depth, and their sites in those needn't be alike. r²SCAN+rVV10's segregation energies, against 4 estimated from annealed surfaces (Y in ZrO2 and Al2O3, Ca in MgO and Mg in Al2O3): 143% off on average (our mark is 50%), and 3 are too large in size; 4 of 4 have the right sign. This missed our marks. Their trends across dopants, and the solution energies, are unchecked. A search with twice the effort, from another seed, found a lower form, by over 0.05 eV a cell, in 3 of 35 of the dopants' depths that keep their phase. The largest gain was 1.05 eV a cell, or 70% of their mean solution energy."], "members": [{"member": "HfO2", "note": "Its record lists doubts. With the dopants in the middle, a lower form only narrowly fails our mark for keeping the phase, so no value here counts from there. ", "r²SCAN+rVV10": -0.304, "r²SCAN": -0.23, "PBEsol": -0.199, "LDA": -0.324, "one-shot HSE06": -0.135}, {"member": "ZrO2", "note": "Its record lists doubts. With the dopants in the middle, the bonds of a face's layer change by 0.32 Å, though the film passes our mark, so the values that count from it include that rearrangement.", "r²SCAN+rVV10": -0.029, "r²SCAN": 0.035, "PBEsol": 0.016, "LDA": -0.138, "one-shot HSE06": 0.089}, {"member": "Hf0.5Zr0.5O2", "note": "Its record lists doubts. With the dopants in the middle, the bonds of a face's layer change by 0.31 Å, though the film passes our mark, so the values that count from it include that rearrangement.", "r²SCAN+rVV10": -0.139, "r²SCAN": -0.076, "PBEsol": -0.054, "LDA": -0.154, "one-shot HSE06": 0.007}], "agreement": {"margin": 0.03, "all methods": {"on_each_member's_sign": {"agree": 1, "disagree": 1, "too_close_to_tell": 1}, "on_each_pair's_order": {"agree": 2, "disagree": 0, "too_close_to_tell": 1}}, "r²SCAN against r²SCAN+rVV10": {"on_each_member's_sign": {"agree": 2, "disagree": 0, "too_close_to_tell": 1}, "on_each_pair's_order": {"agree": 3, "disagree": 0}, "mean_difference": 0.067, "mean_absolute_difference_as_percent_of_the_mean_size": 42.6, "mean_absolute_difference_in_changes_between_members_as_percent_of_their_mean_size": 4.0}, "PBEsol against r²SCAN+rVV10": {"on_each_member's_sign": {"agree": 2, "disagree": 0, "too_close_to_tell": 1}, "on_each_pair's_order": {"agree": 3, "disagree": 0}, "mean_difference": 0.0783, "mean_absolute_difference_as_percent_of_the_mean_size": 49.8, "mean_absolute_difference_in_changes_between_members_as_percent_of_their_mean_size": 21.8}, "LDA against r²SCAN+rVV10": {"on_each_member's_sign": {"agree": 2, "disagree": 0, "too_close_to_tell": 1}, "on_each_pair's_order": {"agree": 2, "disagree": 0, "too_close_to_tell": 1}, "mean_difference": -0.048, "mean_absolute_difference_as_percent_of_the_mean_size": 30.5, "mean_absolute_difference_in_changes_between_members_as_percent_of_their_mean_size": 34.2}, "one-shot HSE06 against r²SCAN+rVV10": {"on_each_member's_sign": {"agree": 1, "disagree": 0, "too_close_to_tell": 2}, "on_each_pair's_order": {"agree": 3, "disagree": 0}, "mean_difference": 0.144, "mean_absolute_difference_as_percent_of_the_mean_size": 91.7, "mean_absolute_difference_in_changes_between_members_as_percent_of_their_mean_size": 18.5}}}, {"quantity": "the solution energy in the top layer, against the dopants' and the host's own compounds, in eV for each atom of the first-named dopant", "methods_and_checks": ["Single points, in VASP unless another code is named, on r²SCAN+rVV10 structures that the learned potential PET-MAD searched, at 0 K with static nuclei. One-shot HSE06 is HSE06's energy and levels on r²SCAN+rVV10's orbitals, without self-consistency. Each member is in the lowest form that was found to keep its phase and its dopants' depth, and their sites in those needn't be alike. r²SCAN+rVV10's segregation energies, against 4 estimated from annealed surfaces (Y in ZrO2 and Al2O3, Ca in MgO and Mg in Al2O3): 143% off on average (our mark is 50%), and 3 are too large in size; 4 of 4 have the right sign. This missed our marks. Their trends across dopants, and the solution energies, are unchecked. A search with twice the effort, from another seed, found a lower form, by over 0.05 eV a cell, in 3 of 35 of the dopants' depths that keep their phase. The largest gain was 1.05 eV a cell, or 70% of their mean solution energy."], "members": [{"member": "HfO2", "note": "Its record lists doubts. With the dopants in the middle, a lower form only narrowly fails our mark for keeping the phase, so no value here counts from there. ", "r²SCAN+rVV10": -0.539, "r²SCAN": -0.438, "PBEsol": -0.462, "LDA": -0.65, "one-shot HSE06": -0.379}, {"member": "ZrO2", "note": "Its record lists doubts. With the dopants in the middle, the bonds of a face's layer change by 0.32 Å, though the film passes our mark, so the values that count from it include that rearrangement.", "r²SCAN+rVV10": -0.239, "r²SCAN": -0.148, "PBEsol": -0.201, "LDA": -0.409, "one-shot HSE06": -0.109}, {"member": "Hf0.5Zr0.5O2", "note": "Its record lists doubts. With the dopants in the middle, the bonds of a face's layer change by 0.31 Å, though the film passes our mark, so the values that count from it include that rearrangement.", "r²SCAN+rVV10": -0.408, "r²SCAN": -0.306, "PBEsol": -0.369, "LDA": -0.549, "one-shot HSE06": -0.266}], "agreement": {"margin": 0.03, "all methods": {"on_each_member's_sign": {"agree": 3, "disagree": 0}, "on_each_pair's_order": {"agree": 3, "disagree": 0}}, "r²SCAN against r²SCAN+rVV10": {"on_each_member's_sign": {"agree": 3, "disagree": 0}, "on_each_pair's_order": {"agree": 3, "disagree": 0}, "mean_difference": 0.098, "mean_absolute_difference_as_percent_of_the_mean_size": 24.8, "mean_absolute_difference_in_changes_between_members_as_percent_of_their_mean_size": 3.7}, "PBEsol against r²SCAN+rVV10": {"on_each_member's_sign": {"agree": 3, "disagree": 0}, "on_each_pair's_order": {"agree": 3, "disagree": 0}, "mean_difference": 0.0513, "mean_absolute_difference_as_percent_of_the_mean_size": 13.0, "mean_absolute_difference_in_changes_between_members_as_percent_of_their_mean_size": 13.0}, "LDA against r²SCAN+rVV10": {"on_each_member's_sign": {"agree": 3, "disagree": 0}, "on_each_pair's_order": {"agree": 3, "disagree": 0}, "mean_difference": -0.141, "mean_absolute_difference_as_percent_of_the_mean_size": 35.6, "mean_absolute_difference_in_changes_between_members_as_percent_of_their_mean_size": 19.7}, "one-shot HSE06 against r²SCAN+rVV10": {"on_each_member's_sign": {"agree": 3, "disagree": 0}, "on_each_pair's_order": {"agree": 3, "disagree": 0}, "mean_difference": 0.144, "mean_absolute_difference_as_percent_of_the_mean_size": 36.4, "mean_absolute_difference_in_changes_between_members_as_percent_of_their_mean_size": 10.0}}}, {"quantity": "the segregation energy from the middle to the top layer, in eV for each atom of the first-named dopant", "methods_and_checks": ["Single points, in VASP unless another code is named, on r²SCAN+rVV10 structures that the learned potential PET-MAD searched, at 0 K with static nuclei. One-shot HSE06 is HSE06's energy and levels on r²SCAN+rVV10's orbitals, without self-consistency. Each member is in the lowest form that was found to keep its phase and its dopants' depth, and their sites in those needn't be alike. r²SCAN+rVV10's segregation energies, against 4 estimated from annealed surfaces (Y in ZrO2 and Al2O3, Ca in MgO and Mg in Al2O3): 143% off on average (our mark is 50%), and 3 are too large in size; 4 of 4 have the right sign. This missed our marks. Their trends across dopants, and the solution energies, are unchecked. A search with twice the effort, from another seed, found a lower form, by over 0.05 eV a cell, in 3 of 35 of the dopants' depths that keep their phase. The largest gain was 1.05 eV a cell, or 70% of their mean solution energy."], "members": [{"member": "ZrO2", "note": "Its record lists doubts. With the dopants in the middle, the bonds of a face's layer change by 0.32 Å, though the film passes our mark, so the values that count from it include that rearrangement.", "r²SCAN+rVV10": -0.516, "r²SCAN": -0.5, "PBEsol": -0.527, "LDA": -0.639, "one-shot HSE06": -0.545}, {"member": "Hf0.5Zr0.5O2", "note": "Its record lists doubts. With the dopants in the middle, the bonds of a face's layer change by 0.31 Å, though the film passes our mark, so the values that count from it include that rearrangement.", "r²SCAN+rVV10": -0.831, "r²SCAN": -0.795, "PBEsol": -0.834, "LDA": -0.94, "one-shot HSE06": -0.823}], "agreement": {"margin": 0.03, "all methods": {"on_each_member's_sign": {"agree": 2, "disagree": 0}, "on_each_pair's_order": {"agree": 1, "disagree": 0}}, "r²SCAN against r²SCAN+rVV10": {"on_each_member's_sign": {"agree": 2, "disagree": 0}, "on_each_pair's_order": {"agree": 1, "disagree": 0}, "mean_difference": 0.026, "mean_absolute_difference_as_percent_of_the_mean_size": 3.9, "mean_absolute_difference_in_changes_between_members_as_percent_of_their_mean_size": 6.3}, "PBEsol against r²SCAN+rVV10": {"on_each_member's_sign": {"agree": 2, "disagree": 0}, "on_each_pair's_order": {"agree": 1, "disagree": 0}, "mean_difference": -0.007, "mean_absolute_difference_as_percent_of_the_mean_size": 1.0, "mean_absolute_difference_in_changes_between_members_as_percent_of_their_mean_size": 2.5}, "LDA against r²SCAN+rVV10": {"on_each_member's_sign": {"agree": 2, "disagree": 0}, "on_each_pair's_order": {"agree": 1, "disagree": 0}, "mean_difference": -0.116, "mean_absolute_difference_as_percent_of_the_mean_size": 17.2, "mean_absolute_difference_in_changes_between_members_as_percent_of_their_mean_size": 4.4}, "one-shot HSE06 against r²SCAN+rVV10": {"on_each_member's_sign": {"agree": 2, "disagree": 0}, "on_each_pair's_order": {"agree": 1, "disagree": 0}, "mean_difference": -0.0105, "mean_absolute_difference_as_percent_of_the_mean_size": 2.7, "mean_absolute_difference_in_changes_between_members_as_percent_of_their_mean_size": 11.7}}}, {"quantity": "the segregation energy from the middle to the second layer, in eV for each atom of the first-named dopant", "methods_and_checks": ["Single points, in VASP unless another code is named, on r²SCAN+rVV10 structures that the learned potential PET-MAD searched, at 0 K with static nuclei. One-shot HSE06 is HSE06's energy and levels on r²SCAN+rVV10's orbitals, without self-consistency. Each member is in the lowest form that was found to keep its phase and its dopants' depth, and their sites in those needn't be alike. r²SCAN+rVV10's segregation energies, against 4 estimated from annealed surfaces (Y in ZrO2 and Al2O3, Ca in MgO and Mg in Al2O3): 143% off on average (our mark is 50%), and 3 are too large in size; 4 of 4 have the right sign. This missed our marks. Their trends across dopants, and the solution energies, are unchecked. A search with twice the effort, from another seed, found a lower form, by over 0.05 eV a cell, in 3 of 35 of the dopants' depths that keep their phase. The largest gain was 1.05 eV a cell, or 70% of their mean solution energy."], "members": [{"member": "ZrO2", "note": "Its record lists doubts. With the dopants in the middle, the bonds of a face's layer change by 0.32 Å, though the film passes our mark, so the values that count from it include that rearrangement.", "r²SCAN+rVV10": -0.487, "r²SCAN": -0.535, "PBEsol": -0.543, "LDA": -0.501, "one-shot HSE06": -0.634}, {"member": "Hf0.5Zr0.5O2", "note": "Its record lists doubts. With the dopants in the middle, the bonds of a face's layer change by 0.31 Å, though the film passes our mark, so the values that count from it include that rearrangement.", "r²SCAN+rVV10": -0.692, "r²SCAN": -0.719, "PBEsol": -0.779, "LDA": -0.786, "one-shot HSE06": -0.83}], "agreement": {"margin": 0.03, "all methods": {"on_each_member's_sign": {"agree": 2, "disagree": 0}, "on_each_pair's_order": {"agree": 1, "disagree": 0}}, "r²SCAN against r²SCAN+rVV10": {"on_each_member's_sign": {"agree": 2, "disagree": 0}, "on_each_pair's_order": {"agree": 1, "disagree": 0}, "mean_difference": -0.0375, "mean_absolute_difference_as_percent_of_the_mean_size": 6.4, "mean_absolute_difference_in_changes_between_members_as_percent_of_their_mean_size": 10.2}, "PBEsol against r²SCAN+rVV10": {"on_each_member's_sign": {"agree": 2, "disagree": 0}, "on_each_pair's_order": {"agree": 1, "disagree": 0}, "mean_difference": -0.0715, "mean_absolute_difference_as_percent_of_the_mean_size": 12.1, "mean_absolute_difference_in_changes_between_members_as_percent_of_their_mean_size": 15.1}, "LDA against r²SCAN+rVV10": {"on_each_member's_sign": {"agree": 2, "disagree": 0}, "on_each_pair's_order": {"agree": 1, "disagree": 0}, "mean_difference": -0.054, "mean_absolute_difference_as_percent_of_the_mean_size": 9.2, "mean_absolute_difference_in_changes_between_members_as_percent_of_their_mean_size": 39.0}, "one-shot HSE06 against r²SCAN+rVV10": {"on_each_member's_sign": {"agree": 2, "disagree": 0}, "on_each_pair's_order": {"agree": 1, "disagree": 0}, "mean_difference": -0.143, "mean_absolute_difference_as_percent_of_the_mean_size": 24.2, "mean_absolute_difference_in_changes_between_members_as_percent_of_their_mean_size": 4.4}}}, {"quantity": "the solution energy in the middle, against the dopants' and the host's own compounds, in eV for each atom of the first-named dopant", "methods_and_checks": ["Single points, in VASP unless another code is named, on r²SCAN+rVV10 structures that the learned potential PET-MAD searched, at 0 K with static nuclei. One-shot HSE06 is HSE06's energy and levels on r²SCAN+rVV10's orbitals, without self-consistency. Each member is in the lowest form that was found to keep its phase and its dopants' depth, and their sites in those needn't be alike. r²SCAN+rVV10's segregation energies, against 4 estimated from annealed surfaces (Y in ZrO2 and Al2O3, Ca in MgO and Mg in Al2O3): 143% off on average (our mark is 50%), and 3 are too large in size; 4 of 4 have the right sign. This missed our marks. Their trends across dopants, and the solution energies, are unchecked. A search with twice the effort, from another seed, found a lower form, by over 0.05 eV a cell, in 3 of 35 of the dopants' depths that keep their phase. The largest gain was 1.05 eV a cell, or 70% of their mean solution energy."], "members": [{"member": "ZrO2", "note": "Its record lists doubts. With the dopants in the middle, the bonds of a face's layer change by 0.32 Å, though the film passes our mark, so the values that count from it include that rearrangement.", "r²SCAN+rVV10": 0.276, "r²SCAN": 0.352, "PBEsol": 0.325, "LDA": 0.23, "one-shot HSE06": 0.435}, {"member": "Hf0.5Zr0.5O2", "note": "Its record lists doubts. With the dopants in the middle, the bonds of a face's layer change by 0.31 Å, though the film passes our mark, so the values that count from it include that rearrangement.", "r²SCAN+rVV10": 0.423, "r²SCAN": 0.488, "PBEsol": 0.465, "LDA": 0.391, "one-shot HSE06": 0.557}], "agreement": {"margin": 0.03, "all methods": {"on_each_member's_sign": {"agree": 2, "disagree": 0}, "on_each_pair's_order": {"agree": 1, "disagree": 0}}, "r²SCAN against r²SCAN+rVV10": {"on_each_member's_sign": {"agree": 2, "disagree": 0}, "on_each_pair's_order": {"agree": 1, "disagree": 0}, "mean_difference": 0.0705, "mean_absolute_difference_as_percent_of_the_mean_size": 20.2, "mean_absolute_difference_in_changes_between_members_as_percent_of_their_mean_size": 7.5}, "PBEsol against r²SCAN+rVV10": {"on_each_member's_sign": {"agree": 2, "disagree": 0}, "on_each_pair's_order": {"agree": 1, "disagree": 0}, "mean_difference": 0.0455, "mean_absolute_difference_as_percent_of_the_mean_size": 13.0, "mean_absolute_difference_in_changes_between_members_as_percent_of_their_mean_size": 4.8}, "LDA against r²SCAN+rVV10": {"on_each_member's_sign": {"agree": 2, "disagree": 0}, "on_each_pair's_order": {"agree": 1, "disagree": 0}, "mean_difference": -0.039, "mean_absolute_difference_as_percent_of_the_mean_size": 11.2, "mean_absolute_difference_in_changes_between_members_as_percent_of_their_mean_size": 9.5}, "one-shot HSE06 against r²SCAN+rVV10": {"on_each_member's_sign": {"agree": 2, "disagree": 0}, "on_each_pair's_order": {"agree": 1, "disagree": 0}, "mean_difference": 0.147, "mean_absolute_difference_as_percent_of_the_mean_size": 41.9, "mean_absolute_difference_in_changes_between_members_as_percent_of_their_mean_size": 17.0}}}]}